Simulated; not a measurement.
{"formula": "Y2CuGa2", "space_group": "P4/mbm", "property": "plasma frequency and Fermi velocity", "method": {"name": "r²SCAN", "program": "The DFT code and BoltzTraP2 26.3.1", "known_error": "In our tests on 28 metals, its plasma frequencies missed the measured ones by 13% in the median and were mostly too high, most of all in the magnets Fe and FeSn, at 1.7 and 2.6 times the measured."}, "notes": ["BoltzTraP2 interpolated the bands from 640 irreducible k-points. The sums over the Fermi surface are at 300 K, without spin–orbit coupling. The plasma frequency is Drude's, unscreened. All electrons are taken to have one mean free path λ, which isn't calculated. Correlations that make electrons heavier are left out.", "These are the figures of the magnetic order that is given, and can change much with that order."], "caution": "The crystal's structure or ground state is in some doubt; see the notes after the results.", "values": {"plasma_frequency_eV": 3.27, "rms_fermi_velocity_1e5_m_per_s": 3.78, "resistivity_times_mean_free_path_1e-16_ohm_m2": 18.8, "lowest_plasma_frequency_eV": 3.0, "highest_plasma_frequency_eV": 3.4, "resistivity_times_mean_free_path_along_best_axis_1e-16_ohm_m2": 17.9, "resistivity_times_mean_free_path_along_worst_axis_1e-16_ohm_m2": 20.8, "spin_polarisation_of_current_percent": 1}, "structure": {"cell": {"a": 6.824, "c": 4.485}, "sites": [["Y", "4g", 0.17, 0.67, 0], ["Cu", "2b", 0, 0, 0.5], ["Ga", "4h", 0.3637, 0.8637, 0.5]], "relaxed_in": "r²SCAN", "starting_structure": "a calculated one from the Alexandria database"}, "ground_state": {"method": "r²SCAN", "program": "dft", "energy_above_hull_meV_per_atom": 126, "magnetic_order": "ferromagnetic", "kind_of_order_is_decided_in_this_method": false}, "notes_on_the_results": {"notes": ["The plasma frequency is 3.40 eV in the ab plane and 3.00 along c, with a root mean square of 3.27.", "The resistivity times λ is 17.9 × 10⁻¹⁶ Ω m² in the ab plane and 20.8 along c, with a harmonic mean of 18.8.", "The mean plasma frequency is 2.33 eV for the majority spin and 2.29 eV for the minority spin, which add in squares. In these sums the two spins have 0.24 and 0.35 states per eV and atom, with root-mean-square velocities of 4.22 and 3.45 × 10⁵ m/s. With one relaxation time, the current's spin polarisation is 1%, in favour of the majority spin.", "The remaining notes are on the crystal's structure and ground state.", "Another structure of this formula, one from Alexandria in space group C2/m, lies 110 meV per atom below the crystal.", "The magnetic order is undecided, since the lowest states are too close to rank with confidence. DFT often gives a metal weak moments that the real one lacks, so this one's may not be real."]}, "run_times": {"this_property": ["r²SCAN single point with band energies, 7 runs (10 atoms, 400 k-points, spin-polarised): from 12 s (bands at 48 k-points) to 31 s (bands at 320 k-points) on 16 vCPUs, summing to 2.3 min.", "BoltzTraP2, band interpolation and Boltzmann transport, 4 runs (10 atoms): from 6 s (14 bands, 48 irreducible k-points) to 14 s (15 bands, 640 irreducible k-points) on 4 vCPUs (AMD EPYC), summing to 35 s.", "Together these used 39 vCPU-minutes."]}}